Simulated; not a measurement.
{"step": "Si–H → bare Si + H in a nearby bond", "site": "a dangling bond on Si, backed by two O and one Si", "place": "0.9 Å into the amorphous SiO₂ from interface 1, Si(001) under SiO₂", "stack": "SiO₂ on Si(001) (model 2)", "series": ["H that leaves one passivated site, to end in a nearby bond (at H134, a dangling bond on Si, backed by two O and one Si) in a stack of SiO₂ on Si(001) (model 2), by the charge", "the step X–H → bare X + H in a nearby bond (X is the site's own atom), at the dangling bonds in a stack of SiO₂ on Si(001) (model 2)"], "model": "The clean cell has 257 atoms and is 12.2 × 12.2 Å in the plane. It repeats 18 Å of Si and 12 Å of amorphous SiO₂, with no vacuum. In the plane the Si has r²SCAN's lattice constant (a = 5.444 Å). The film is one small, fully bonded network of about 2.2 g/cm³, which stands in for the glass. The channel's atoms with one, two and three bonds to O number 5, 4 and 3 at interface 1, and 3, 4 and 5 at interface 2. The cell is one of 48 networks that were annealed by switching bonds under a model of springs, with six H atoms on chosen sorts of site. The learned potential PET-MAD relaxed the lowest, and r²SCAN chose among eight for a low energy, a clean gap, a small field in the channel and a usual density. The cell was aged until 47 anneals and pushes with PET-MAD proposed nothing that r²SCAN put 0.01 eV lower. r²SCAN then relaxed its atoms and its period. A real interface has many local structures, and this is only one.", "method": "Plane-wave PAW DFT in our DFT code, with waves that fade out about a cutoff of 510 eV and end at 561, the one k-point (¼, ¼, ¼) and 0.01 eV of Gaussian smearing. A model of springs sketched routes for this step, with its possible partners and the sides from which they meet. PET-MAD and another learned potential followed those, and proposed 2 routes. The meta-GGA r²SCAN took a single point at each one's top, and relaxed the ends of the lowest 1, with all atoms free in a fixed lattice. It ran a climbing-image nudged elastic band of five inner images on 1 of them. The screened hybrid HSE06 then relaxed that route's ends and band again. The values in the double range-separated hybrid HISS are single points on HSE06's structures. The values in the GGA RPBE are single points on r²SCAN's structures. The periodic images of each stage's fitted dipole are removed by this study's own model of layered dielectrics. Every functional's start, top and end were solved with a search for lower electronic states. This is one step at one site of one model, and another mechanism can be lower. The energies have no vibrations, tunnelling or temperature.", "known_errors": "Against 10 measured activation energies of H₂'s reaction with dangling bonds and of the H's loss, with zero-point terms, HSE06 was 0.35 eV off on average (16% of their size). That missed our marks, but beat predicting no change between like cases. The others' mean misses were: HISS 0.36 eV (17%), r²SCAN 0.39 eV (18%). At the Si and Ge of a channel, its barriers counted from H₂ in the gas were on average 0.33 eV too low (21%), and its energies to free an H atom 0.48 eV too high (18%). Some of the measured barriers count from H₂ dissolved in the oxide, which could move that first error by 0.1 eV (6%) either way. Those are all in Si, SiGe, SiC or SiO₂, and no other material's, passivant's or step's energy was checked. In 162 cases drawn at random, a wider search from another seed found a top over 0.1 eV lower in r²SCAN for 11, by up to 1.05 eV (65% of its barrier). In 124 cases, VASP's r²SCAN barrier on the same structures differed by 0.01 eV on average (0.9%).", "notes": ["In HSE06 the path from the end has to climb at least 1.01 eV out of a well past the top, which is more than its barrier. So no rate is given that way.", "In HSE06 the path passes a well of at least 1.01 eV, so it is more than one step, and only one of its tops was climbed.", "In r²SCAN the path from the end has to climb at least 0.89 eV out of a well past the top, which is more than its barrier. So no rate is given that way.", "In r²SCAN the path passes a well of at least 0.89 eV, so it is more than one step, and only one of its tops was climbed.", "The two paths differ in whether Si126–Si133 changes, so some of the functionals' spread may come from that."], "conventions": "The reaction energy is the end's less the start's. Each is this route's own local minimum, with the reactants or the products side by side, and their lowest form can lie well under it. Atoms keep their numbers in the clean stack, but for added ones and the site's own H, which follow those, and z runs across the layers. Each near atom is given in one periodic image, so a bond may cross the cell's edge. An IAO charge is an atom's charge in our DFT code's intrinsic atomic orbitals.", "bonds_in_HSE06": {"broken": ["Si126–Si133", "Si126–Si146", "Si133–H258"], "formed": ["Si126–H258", "Si146–H258"]}, "barrier_eV": {"HSE06": 3.05, "HISS": 3.3, "r²SCAN": 3.03, "RPBE": 2.89}, "reverse_barrier_eV": {"HSE06": 0.4, "HISS": 0.46, "r²SCAN": 0.41, "RPBE": 0.37}, "reaction_energy_eV": {"HSE06": 2.65, "HISS": 2.84, "r²SCAN": 2.62, "RPBE": 2.52}, "agreement_of_the_functionals": {"spread_of_the_barrier": "0.41 eV, or 13% of HSE06's barrier", "all_give_the_reaction_energy_one_sign": true}, "paths": {"HSE06": {"distance_along_it_angstrom": [0.0, 0.97, 2.04, 3.06, 3.59, 4.63, 5.9], "uncorrected_energy_eV": [0.0, 0.56, 2.4, 1.39, 1.55, 3.05, 2.65], "lengths_angstrom": {"Si126–Si133": [2.45, 2.6, 3.29, 3.61, 3.54, 3.27, 2.78], "Si126–Si146": [2.33, 2.38, 2.31, 2.31, 2.28, 2.68, 3.09], "Si126–H258": [3.13, 2.68, 1.97, 1.52, 1.54, 1.56, 1.68], "Si133–H258": [1.48, 1.45, 1.56, 2.14, 2.01, 2.29, 2.83], "Si146–H258": [3.03, 2.67, 2.49, 2.86, 2.64, 1.73, 1.51]}}, "r²SCAN": {"distance_along_it_angstrom": [0.0, 0.93, 2.03, 3.27, 3.84, 4.97, 6.22], "uncorrected_energy_eV": [0.0, 0.54, 2.25, 1.35, 1.52, 3.03, 2.62], "lengths_angstrom": {"Si126–Si146": [2.33, 2.37, 2.3, 2.32, 2.29, 2.68, 3.09], "Si126–H258": [3.13, 2.73, 2.01, 1.51, 1.55, 1.57, 1.67], "Si133–H258": [1.48, 1.46, 1.56, 2.22, 1.95, 2.23, 2.82], "Si146–H258": [3.04, 2.7, 2.53, 3.0, 2.72, 1.72, 1.5]}}}, "hydrogen's_vibrations_in_r²SCAN": {"moving_atoms_with_all_others_held": ["H258"], "harmonic_modes_per_cm": {"start": [807, 840, 2182], "top": [72, 723, 1752], "end": [660, 814, 2223]}, "note": "The top's unstable mode needs atoms that are held here, so it isn't among these, and the top's zero-point term keeps a mode too many.", "zero_point_energy_to_add_eV": {"barrier": {"H": -0.079, "D": -0.056}, "reverse_barrier": {"H": -0.071, "D": -0.05}, "reaction_energy": {"H": -0.008, "D": -0.006}}}, "rates": {"about": "Estimates as (kT/h) exp(−barrier/kT), with any zero-point term above, and with no entropy or tunnelling. They are for atoms that already lie as at that end, so the supply of a reactant isn't in them. A barrier under 0.15 eV has none, nor has a path with no top between its ends, or an end that is held or that lies over a dip. The isotope ratio is from the harmonic partition functions of the modes above. An error of 0.1 eV is a factor of 18 at 125 °C, and of 6 at 400 °C.", "forward at 125 °C": {"log10_per_second": {"HSE06": -24.7, "HISS": -27.9, "r²SCAN": -24.4, "RPBE": -22.7}, "spread_in_decades": 5.2, "rate_over_that_with_D_for_every_moving_H": 1.5}, "forward at 400 °C": {"log10_per_second": {"HSE06": -9.1, "HISS": -11.0, "r²SCAN": -8.9, "RPBE": -7.9}, "spread_in_decades": 3.1, "rate_over_that_with_D_for_every_moving_H": 1.2}}, "electrons_in_HSE06": {"gap of Si, eV": 1.13, "start": {"iao_charges": {"H258": -0.16, "Si133": 1.17, "Si126": -0.2, "Si146": 1.47}}, "top": {"iao_charges": {"H258": -0.05, "Si133": 0.86, "Si126": -0.11, "Si146": 1.59}}, "end": {"iao_charges": {"H258": -0.2, "Si133": 0.79, "Si126": 0.06, "Si146": 1.71}, "localised orbitals over the valence edge of Si": [{"eV": -0.05, "spin": "both", "filling": 1.0, "largest_shares": {"Si133": 0.34, "Si126": 0.2, "Si116": 0.06, "O234": 0.05}}]}}, "ends_in_HSE06": {"start": [{"atom": "H258", "bonds_angstrom": {"Si133": 1.48}}, {"atom": "Si133", "bonds_angstrom": {"H258": 1.48, "O234": 1.637, "O215": 1.645, "Si126": 2.449}, "bond_angles_degrees": [102.7, 105.2, 106.6, 109.3, 115.1, 116.7]}, {"atom": "Si126", "bonds_angstrom": {"Si146": 2.331, "Si116": 2.398, "Si117": 2.449, "Si133": 2.449}, "bond_angles_degrees": [92.8, 104.4, 106.7, 106.9, 120.5, 121.8]}, {"atom": "Si146", "bonds_angstrom": {"O209": 1.607, "O244": 1.622, "O220": 1.622, "Si126": 2.331}, "bond_angles_degrees": [107.7, 108.1, 108.6, 108.7, 108.8, 114.8]}], "end": [{"atom": "H258", "bonds_angstrom": {"Si146": 1.506, "Si126": 1.679}, "bond_angles_degrees": [151.5]}, {"atom": "Si133", "bonds_angstrom": {"O234": 1.667, "O215": 1.678}, "bond_angles_degrees": [102.4]}, {"atom": "Si126", "bonds_angstrom": {"H258": 1.679, "Si116": 2.413, "Si117": 2.42}, "bond_angles_degrees": [84.2, 107.0, 107.2]}, {"atom": "Si146", "bonds_angstrom": {"H258": 1.506, "O209": 1.583, "O244": 1.588, "O220": 1.59}, "bond_angles_degrees": [102.5, 104.5, 107.4, 112.5, 113.9, 114.7]}]}, "near_atoms_in_HSE06_angstrom": {"start": {"H258": [0.45, -0.79, 1.82], "Si126": [0.14, -0.06, -1.2], "Si146": [-0.59, 1.59, 0.28], "O244": [0.46, 1.69, 1.51], "Si133": [0.68, -1.61, 0.61], "O220": [-2.07, 1.35, 0.9], "O209": [-0.61, 3.0, -0.49], "O234": [-0.35, -2.88, 0.76], "Si116": [-1.75, -0.45, -2.63], "O211": [3.33, 0.14, 0.42], "O215": [2.23, -2.15, 0.69], "Si117": [1.88, 0.96, -2.59], "Si140": [1.52, 2.62, 2.28], "Si162": [-2.95, 1.24, 2.24], "Si153": [3.64, -1.38, 0.81], "O256": [1.26, -3.37, -2.32], "O197": [-2.06, 1.68, 3.51], "O243": [-2.53, -2.76, 2.26], "Si9": [-1.22, -3.66, 1.91], "Si155": [-1.05, 4.14, -1.55], "O224": [1.3, 4.13, 1.78], "Si105": [-1.09, -2.06, -4.23], "Si107": [2.53, -0.85, -4.04], "O246": [-0.29, -4.03, 3.18]}, "top, those over 0.1 Å from the start": {"H258": [0.0, 0.0, 0.0], "Si126": [0.22, -0.22, -1.53], "Si133": [0.76, -1.7, 1.33], "O209": [-0.62, 2.92, -0.63], "O234": [-0.16, -3.05, 1.06], "Si116": [-1.84, -0.37, -2.66], "O215": [2.31, -2.22, 1.04], "Si117": [1.89, 1.07, -2.66], "Si153": [3.69, -1.39, 0.91], "Si9": [-1.23, -3.79, 2.03], "O246": [-0.42, -4.25, 3.36]}, "end, those over 0.1 Å from the start": {"H258": [-0.51, 0.53, -0.4], "Si126": [0.34, -0.42, -1.48], "Si146": [-0.66, 1.78, 0.44], "Si133": [0.71, -1.61, 1.0], "O220": [-2.15, 1.66, 0.96], "O209": [-0.47, 2.96, -0.59], "O234": [-0.19, -3.01, 0.93], "O215": [2.28, -2.19, 0.97], "Si117": [1.87, 1.04, -2.67], "Si162": [-3.01, 1.33, 2.3], "O246": [-0.39, -4.15, 3.3]}}, "run_times": ["r²SCAN relaxation in our DFT code (257 atoms): 65 s on 16 vCPUs (AMD EPYC).", "r²SCAN single point with a search for lower states in our DFT code, 4 runs (257 atoms): 104 to 492 s each on 16 vCPUs (AMD EPYC, Intel Xeon).", "sketches of the reaction's routes from a model of springs: 5 s on 2 vCPUs (AMD EPYC).", "searches for saddles and their ends with a learned potential, and not DFT (257 atoms): 16 s on one shared H100.", "r²SCAN single point in our DFT code, 2 runs (257 atoms): 47 to 57 s each on 16 vCPUs (Intel Xeon).", "r²SCAN relaxation of a reaction's end in our DFT code, 2 runs (257 atoms): 93 to 98 s each on 16 vCPUs (AMD EPYC, Intel Xeon).", "search of the reaction's routes with the learned potential PET-MAD (257 atoms): 610 s on 16 vCPUs (AMD EPYC).", "r²SCAN elastic band in our DFT code (257 atoms): 3,266 s on 16 vCPUs (Intel Xeon).", "HSE06 relaxation in our DFT code (257 atoms): 22 s on one H200.", "HSE06 single point with a search for lower states in our DFT code, 4 runs (257 atoms): 31 to 37 s each on one H200.", "HSE06 relaxation of a reaction's end in our DFT code, 2 runs (257 atoms): 12 to 14 s each on one H200.", "HSE06 elastic band in our DFT code (257 atoms): 93 s on one H200.", "HISS single point with a search for lower states in our DFT code, 4 runs (257 atoms): 46 to 58 s each on one H200.", "RPBE single point with a search for lower states in our DFT code, 4 runs (257 atoms): 85 to 257 s each on 16 vCPUs (AMD EPYC, Intel Xeon).", "r²SCAN displacements of hydrogen in our DFT code, 3 runs (257 atoms): 139 to 292 s each on 16 vCPUs (AMD EPYC, Intel Xeon)."]}